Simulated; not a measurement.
{"formula": "C24H26Cl2N4O12", "space_group": "P2/c", "property": "refractive index and optical absorption", "method": {"name": "r²SCAN+rVV10 by independent particles, moved to HSE06's gap, without excitons, local fields, phonons or spin–orbit coupling", "program": "dft", "known_error": "In our tests on 54 crystals with direct gaps over 1.2 eV, it missed the refractive index measured below the gap by 3% on average, while Abbe numbers were about a quarter too high, and absorption near the edge was often only half the measured."}, "notes": ["Local fields would lower the index and the absorption most for light polarised perpendicular to its chains.", "The onsets share the error of HSE06's gap. In our tests on 150 semiconductors to which it gave 1 to 4 eV, HSE06 missed the measured gap by 0.3 eV on average, and was up to about 1 eV too narrow in ionic ones.", "Coordinates of k are in the reciprocal axes of the conventional cell.", "The remaining notes are on the crystal's structure and ground state.", "The gap in r²SCAN+rVV10 is typically 20 to 30% too narrow, by our tests."], "values": {"refractive_index_at_long_wavelengths": 1.77, "electronic_permittivity": 3.12, "refractive_index_at_589_nm": 1.82, "refractive_index_at_589_nm_by_polarisation": {"at 22° from c": 1.65, "along b": 1.83, "at 45° from a": 1.96}, "birefringence_at_long_wavelengths": 0.289, "birefringence_at_589_nm": 0.313, "abbe_number": 19, "onset_of_direct_absorption_at_1_per_μm_eV": 3.69, "onset_above_band_gap_eV": 0.02, "onset_of_direct_absorption_at_10_per_μm_eV": 3.76, "direct_absorption_at_589_nm_per_μm": 0, "efficiency_of_an_ideal_solar_cell_0.5_μm_thick_by_direct_absorption_percent": 0.6}, "structure": {"cell": {"a": 10.129, "b": 6.307, "c": 10.966, "beta": 113.84}, "sites": [["C", "4g", 0.0193, 0.2785, 0.4095], ["C", "4g", 0.0705, 0.3823, 0.8086], ["C", "4g", 0.1138, 0.4604, 0.4081], ["C", "4g", 0.1628, 0.211, 0.823], ["C", "4g", 0.2488, 0.4739, 0.5111], ["C", "4g", 0.2951, 0.2038, 0.9298], ["H", "2a", 0, 0, 0], ["H", "4g", 0.1341, 0.0843, 0.7501], ["H", "4g", 0.2911, 0.3544, 0.5883], ["H", "4g", 0.2965, 0.2663, 0.2731], ["H", "4g", 0.3701, 0.074, 0.9467], ["H", "4g", 0.4154, 0.098, 0.2923], ["H", "4g", 0.4389, 0.3528, 0.0943], ["O", "4g", 0.0819, 0.1381, 0.499], ["O", "4g", 0.1087, 0.2741, 0.1698], ["O", "4g", 0.3959, 0.2302, 0.3296], ["N", "4g", 0.3356, 0.3623, 0.0185], ["Cl", "2f", 0.5, 0.8186, 0.25]], "relaxed_in": "r²SCAN+rVV10", "starting_structure": "a measured one from the Crystallography Open Database"}, "ground_state": {"method": "r²SCAN+rVV10", "program": "dft", "energy_above_hull_meV_per_atom": 183, "magnetic_order": "none"}, "notes_on_the_results": {"notes": ["Every transition is moved up by 0.88 eV, which makes the least direct gap 3.67 eV, as in HSE06. That is also its band gap.", "The transition across r²SCAN+rVV10's least direct gap, at the zone-boundary point k = (0.5, 0.5, 0), is forbidden or nearly so: its Kane energy 2|p|²/m is under 0.01 eV. The first transition at that point whose mean Kane energy is 1 eV or more lies 1.79 eV higher. But absorption is strong just above that gap, so the transition across the least direct gap doesn't describe the edge.", "The polarisations' onsets lie close together: their spread, from where one reaches 1 per μm to where all do, is 0.04 eV.", "Up to 11 eV, the mean ε₂, smoothed, has 6 peaks, of which the lowest in energy and the most prominent are 1.4 at 3.8 eV, 2.4 at 5.0 eV, 3.5 at 5.7 eV and 3.8 at 6.2 eV.", "The remaining notes are on the crystal's structure and ground state.", "Its volume ends 7% smaller and its cell's c ends 6% shorter than in the measured structure from which it began. The calculation leaves out thermal and zero-point expansion."]}, "run_times": {"this_property": ["HSE06 single point with band energies (68 atoms, 18 k-points, bands at 7 k-points): 52 s on 32 vCPUs (AMD EPYC).", "r²SCAN+rVV10 single point with independent-particle optics, 2 runs (68 atoms, 32 k-points): 49 s (1 k-point for the optics, 94 empty bands) and 6.5 min (159 empty bands) on 16 vCPUs (AMD EPYC).", "Together these used 2.4 vCPU-hours."]}}